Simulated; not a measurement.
{"formula": "Sr3Pd2Ge3", "space_group": "Cmcm", "property": "electric field gradients and quadrupole couplings", "method": {"name": "r²SCAN", "program": "our DFT code", "known_error": "In our tests on 74 crystals, 83 quadrupole couplings of various elements lay typically 10% from the measured ones, and within 25% four times in five, though small ones can be far off."}, "notes": ["The gradients are for atoms at rest. Vzz is the tensor's principal value of largest size. A coupling is the size of eQVzz/h, for the isotope's tabulated quadrupole moment Q (Stone, IAEA, INDC(NDS)-0833, 2021). A site's number counts its element's sites in the structure's order.", "The gradient at Pd is what is left of large parts that cancel. In our repeats of gradients over 0.3 × 10²¹ V/m² that passed our other checks, our DFT code's and VASP's sizes differed by over a quarter at 3 of 36 sites of Pd and 12 of 55 of Pt."], "caution": "Some of these results are doubtful; see the notes after them.", "values": {"sites": {"Sr1": {"Vzz_1e21_V_per_m2": -2.98, "asymmetry": 0.47, "isotope": "87Sr", "quadrupole_coupling_size_MHz": 22.0, "highest_NQR_line_MHz": 3.6}, "Sr2": {"Vzz_1e21_V_per_m2": 2.51, "asymmetry": 0.4, "isotope": "87Sr", "quadrupole_coupling_size_MHz": 18.5, "highest_NQR_line_MHz": 3.04}, "Pd": {"Vzz_1e21_V_per_m2": 4.99, "asymmetry": 0.38, "isotope": "105Pd", "quadrupole_coupling_size_MHz": 79.6, "highest_NQR_line_MHz": 23.3}, "Ge1": {"Vzz_1e21_V_per_m2": 3.55, "asymmetry": 0.91, "Vzz_axis": "along c", "isotope": "73Ge", "quadrupole_coupling_size_MHz": 16.8, "highest_NQR_line_MHz": 2.61}, "Ge2": {"Vzz_1e21_V_per_m2": 10.2, "asymmetry": 0.55, "Vzz_axis": "at 74° to its shortest bond (to Pd)", "isotope": "73Ge", "quadrupole_coupling_size_MHz": 48.5, "highest_NQR_line_MHz": 7.88}}}, "structure": {"cell": {"a": 4.476, "b": 11.366, "c": 15.296}, "sites": [["Sr", "4c", 0, 0.1358, 0.25], ["Sr", "8f", 0, 0.4228, 0.1087], ["Pd", "8f", 0, 0.2868, 0.5982], ["Ge", "4c", 0, 0.8315, 0.25], ["Ge", "8f", 0, 0.144, 0.0385]], "relaxed_in": "r²SCAN", "starting_structure": "a calculated one from the Alexandria database"}, "ground_state": {"method": "r²SCAN", "program": "our DFT code", "energy_above_hull_meV_per_atom": 101, "magnetic_order": "none"}, "notes_on_the_results": {"notes": ["By Löwdin's projections, Ge1's p orbital along the axis of Vzz holds 0.99 electrons, and the two across it 1.07 each on average; Ge2's p orbital along the axis of Vzz holds 0.83 electrons, and the two across it 1.01 each on average. These counts move charge from anions to cations, so they compare only between sites with like neighbours, and to about 0.03 electron. In our tests an imbalance of under 0.2 electron followed the gradient poorly.", "At Sr1, Sr2 and Pd, a coarser mesh of k-points may change the gradient by up to a quarter, or by 0.04 × 10²¹ V/m² where it is small.", "Where the asymmetry is near 1, Vzz's sign and axis say little."]}, "run_times": {"this_property": ["Our DFT code, r²SCAN single point with electric field gradients, 2 runs (16 atoms): 16 s (288 k-points) and 24 s (480 k-points) on 16 vCPUs (Intel Xeon).", "Our DFT code, r²SCAN single point (16 atoms, 288 k-points): 29 s on 16 vCPUs (Intel Xeon).", "Together these used 18 vCPU-minutes."]}}